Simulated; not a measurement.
{"formula": "Ca4Ti4O11", "space_group": "P1", "property": "Bader charges", "method": {"name": "r²SCAN+U (U = 1.4 eV on Ti), with Bader's analysis of the density", "program": "our DFT code", "known_error": "In our tests on over 100 crystals, our DFT code's and VASP's mean charges of an element differed by 0.01 e in the median, and by about 0.3 e at most, in perchlorates, where our DFT code's match a calculation with all the electrons."}, "notes": ["Sites are numbered by element in the order of the structure's list, and are given only where an element's atoms differ by 0.05 e or more.", "A Bader charge is not an oxidation state: in a salt it's usually smaller, and in an alloy it also counts how the atoms share the space.", "Our own script averages the atoms' charges, and gives any maximum of the density on a bond between two like atoms of a non-metal or metalloid to those atoms.", "The remaining notes are on the crystal's structure and ground state.", "r²SCAN+U can choose the wrong magnetic order, or give one to a crystal that really has none.", "A U can give moments to a compound with one d electron that really has none, as it does the metal SrVO₃, and VO₂, whose ions really pair."], "structure": {"cell": {"a": 5.393, "b": 5.496, "c": 7.633, "alpha": 90.22, "beta": 89.75, "gamma": 89.49}, "sites": [["Ca", "1a", 0, 0, 0], ["Ca", "1a", 0.0031, 0.0813, 0.4979], ["Ca", "1a", 0.5035, 0.5955, 0.5013], ["Ca", "1a", 0.5254, 0.4969, 0.0164], ["Ti", "1a", 0.0113, 0.5401, 0.2525], ["Ti", "1a", 0.5027, 0.0454, 0.2566], ["Ti", "1a", 0.5133, 0.0267, 0.7624], ["Ti", "1a", 1.0036, 0.5455, 0.7553], ["O", "1a", 0.0938, 0.5572, 1.0036], ["O", "1a", 0.2087, 0.8582, 0.7125], ["O", "1a", 0.2222, 0.8359, 0.2923], ["O", "1a", 0.3064, 0.3403, 0.2975], ["O", "1a", 0.4209, 0.0756, 1.006], ["O", "1a", 0.5762, 0.0324, 0.5051], ["O", "1a", 0.6939, 0.7461, 0.7983], ["O", "1a", 0.7229, 0.7589, 0.2169], ["O", "1a", 0.7782, 0.2506, 0.7956], ["O", "1a", 0.8033, 0.2558, 0.2133], ["O", "1a", 0.9403, 0.5215, 0.5028]], "relaxed_in": "r²SCAN+U (U = 1.4 eV on Ti)", "starting_structure": "a calculated one from the Open Quantum Materials Database"}, "values": {"mean_charges_e": {"Ca": 1.58, "Ti": 2.14, "O": -1.35}, "charges_of_unlike_sites_e": {"Ti1": 2.38, "Ti2": 2.37, "Ti3": 2.15, "Ti4": 1.65, "O1": -1.36, "O2": -1.4, "O3": -1.33, "O4": -1.33, "O5": -1.35, "O6": -1.35, "O7": -1.31, "O8": -1.35, "O9": -1.38, "O10": -1.35, "O11": -1.37}, "mean_basin_volumes_Å3": {"Ca": 11.7, "Ti": 8.9, "O": 13.1}}, "ground_state": {"method": "r²SCAN+U", "program": "our DFT code", "energy_above_hull_meV_per_atom": 72, "magnetic_order": "antiferromagnetic"}, "run_times": {"this_property": ["Our DFT code, r²SCAN+U single point with Bader charges (38 atoms, 96 k-points, spin-polarised): 4.4 min on 16 vCPUs (AMD EPYC)."]}}